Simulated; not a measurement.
{"formula": "Ba3Au2In3", "space_group": "Cmcm", "property": "plasma frequency and Fermi velocity", "method": {"name": "r²SCAN", "program": "The DFT code and BoltzTraP2 26.3.1", "known_error": "In our tests on 28 metals, its plasma frequencies missed the measured ones by 13% in the median and were mostly too high, most of all in the magnets Fe and FeSn, at 1.7 and 2.6 times the measured."}, "notes": ["BoltzTraP2 interpolated the bands from 3855 irreducible k-points. The sums over the Fermi surface are at 300 K, without spin–orbit coupling. The plasma frequency is Drude's, unscreened. All electrons are taken to have one mean free path λ, which isn't calculated. Correlations that make electrons heavier are left out."], "structure": {"cell": {"a": 4.767, "b": 12.193, "c": 17.896}, "sites": [["Ba", "4c", 0, 0.1654, 0.25], ["Ba", "8f", 0, 0.4563, 0.1062], ["Au", "8f", 0, 0.254, 0.6145], ["In", "4c", 0, 0.871, 0.25], ["In", "8f", 0, 0.1729, 0.0363]], "relaxed_in": "r²SCAN", "starting_structure": "a calculated one from the Alexandria database"}, "values": {"plasma_frequency_eV": 2.86, "rms_fermi_velocity_1e5_m_per_s": 3.95, "resistivity_times_mean_free_path_1e-16_ohm_m2": 24.9, "lowest_plasma_frequency_eV": 2.54, "highest_plasma_frequency_eV": 3.33, "resistivity_times_mean_free_path_along_best_axis_1e-16_ohm_m2": 18.1, "resistivity_times_mean_free_path_along_worst_axis_1e-16_ohm_m2": 33.1}, "ground_state": {"method": "r²SCAN", "program": "dft", "energy_above_hull_meV_per_atom": 65, "magnetic_order": "none"}, "notes_on_the_results": {"notes": ["The plasma frequency is 3.33 eV along a, 2.64 along b and 2.54 along c, with a root mean square of 2.86. On their own k-mesh, these sums have 0.65 states per eV and atom at the Fermi level.", "The resistivity times λ is 18.1 × 10⁻¹⁶ Ω m² along a, 28.7 along b and 33.1 along c, with a harmonic mean of 24.9."]}, "run_times": {"this_property": ["r²SCAN single point with band energies, 15 runs (16 atoms, 120 k-points): from 21 s (bands at 42 k-points) to 1.8 min (bands at 964 k-points) on 16 vCPUs (AMD EPYC), summing to 17 min.", "BoltzTraP2, band interpolation and Boltzmann transport, 5 runs (16 atoms): from 4 s (10 bands, 42 irreducible k-points) to 11 s (11 bands, 1,396 irreducible k-points) on 4 vCPUs (AMD EPYC), summing to 27 s.", "BoltzTraP2, band interpolation and Boltzmann transport (16 atoms, 11 bands, 3,855 irreducible k-points): 55 s on 32 vCPUs (AMD EPYC).", "Together these used 5.0 vCPU-hours."]}}